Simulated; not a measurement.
{"formula": "BaTb2S4", "space_group": "Pnma", "property": "point defect", "of": {"defect": "S vacancy", "site": ["S", "4c", 0.4791, 0.25, 0.2827]}, "method": {"name": "r²SCAN+rVV10 supercell at one k-point, searched from several starting structures in PBEsol, corrected for its size, and set against HSE06's band edges", "program": "VASP 6.6.1, with our DFT code for the band edges and the permittivity, and pydefect 0.10.1 for the correction", "known_error": "Seven anion vacancies' levels were 0.6 eV from measured ones on average; formation energies were 0.5 eV off for Schottky and Frenkel pairs, nearly all in halides, and a like calculation of neutral oxygen vacancies was 0.8 eV off."}, "notes": ["The remaining notes are on the crystal's structure and ground state.", "Tb is calculated as trivalent, with its 4f electrons held in the core, so their moment and levels are left out. Its PAW file is pslibrary's, regenerated with an added f projector that was set by agreement with VASP.", "The gap in r²SCAN+rVV10 is usually too narrow, but the 4f levels that are left out, above all Pr's and Tb's, can really lie inside a wide gap, and make the real one narrower still."], "caution": "Some of these results are doubtful; see the notes after them.", "values": {"host_band_gap_eV": 2.58, "stable_charges": [2, 1, 0], "further_charges_may_be_stable": true, "transition_levels": [{"charges": "+2/+1", "above_valence_band_eV": 2.45, "below_conduction_band_eV": 0.13, "kind": "shallow donor"}, {"charges": "+1/0", "above_valence_band_eV": 2.55, "below_conduction_band_eV": 0.03, "kind": "shallow donor"}], "formation_energy_with_fermi_level_at_valence_band_top_eV": {"+2": -2.76, "+1": -0.31, "0": 2.23}, "formation_energy_with_fermi_level_in_mid_gap_eV": -0.18, "growth_for_these_energies": {"favours_the_defect": "most", "chemical_potentials_from_elements_at_0_K_eV": {"S": -3.28}, "in_equilibrium_with": ["solid BaS from the Materials Project", "solid TbS from the Materials Project"]}, "opposite_growth": {"chemical_potentials_from_elements_at_0_K_eV": {"S": -0.04}, "in_equilibrium_with": ["solid BaS₃ from the Materials Project", "solid TbS₂ from the Materials Project"], "adds_to_formation_energy_eV": 3.24}}, "structure": {"cell": {"a": 12.22, "b": 4.044, "c": 14.525}, "sites": [["Ba", "4c", 0.2432, 0.25, 0.1614], ["Tb", "4c", 0.0697, 0.25, 0.392], ["Tb", "4c", 0.0781, 0.25, 0.8979], ["S", "4c", 0.0808, 0.25, 0.5781], ["S", "4c", 0.2916, 0.25, 0.8345], ["S", "4c", 0.3737, 0.25, 0.5229], ["S", "4c", 0.4791, 0.25, 0.2827]], "relaxed_in": "r²SCAN+rVV10", "starting_structure": "a calculated one from the Materials Project"}, "ground_state": {"method": "r²SCAN+rVV10", "program": "our DFT code", "energy_above_hull_meV_per_atom": 0, "magnetic_order_without_4f_moments": "none"}, "notes_on_the_results": {"notes": ["Charges from +2 to 0 were calculated, in a supercell of 84 atoms whose images lie 12.1 Å apart. There, at one mean-value k-point, away from Γ, VASP relaxed seven defect structures with PBEsol, and then, with r²SCAN+rVV10, the best at each charge that the defect held. A relaxation stops, often at its first step in the second functional, once it is predicted to gain under 4 meV more in the first or 8 meV in the second, and that gain is counted. One that runs out of steps may have up to 50 meV left. The size correction (after Kumagai and Oba) uses a static permittivity of 13.7 to 15.5 by axis. Of three sites it is on the one that is lowest at a charge of +2, by 0.27 and 0.62 eV in PBEsol. Its other charges were started only there, and on another site its levels may differ. Of the four sites that S has, only three were calculated.", "Aligned by the mean electrostatic potential, HSE06's valence-band top lies 0.36 eV below r²SCAN+rVV10's, and its conduction-band bottom 0.18 eV above r²SCAN+rVV10's, whose gap is 2.04 eV with the supercell's settings. The 4f electrons of Tb are held in the core, so any band edge, level or trapping that they would bring is left out. Unless it is said below, a deep level stays put while those edges move, so its depth changes by that edge's shift.", "The level (+2/+1) is shallow: no deeper state of its electron was found by a search that began in PBEsol, and a hydrogen-like model with a calculated band mass of 0.49 free-electron masses binds it by roughly 0.13 eV. The level (+1/0) is shallow: no deeper state of its electron was found by a search that began in PBEsol, and a hydrogen-like model with a calculated band mass of 0.49 free-electron masses binds it by roughly 0.032 eV.", "At a charge of +2, its 3 nearest Tb (at first 2.72 to 2.77 Å away) move about 0.3 Å outwards.", "No run was made at a negative charge, since the search stops where PBEsol shows no level of the defect's own for more electrons, so such a state isn't ruled out.", "With the Fermi level less than 1.38 eV above the valence-band top its energy is below zero, so it would form until it had pushed the Fermi level back.", "HSE06 often makes so wide a gap too narrow, by a few tenths of an eV or, in the widest, by over 2 eV, so levels may lie further from one edge or both than is given, and one just inside the true gap may be missed. The edges' error also passes into the formation energies of charged states, and of those with a shallow or localised carrier."]}, "run_times": {"this_property": ["Our DFT code, r²SCAN single point (28 atoms, 12 k-points): 29 s on 4 vCPUs (Intel Xeon).", "Our DFT code, r²SCAN single point (28 atoms, 81 k-points): 12 s on 16 vCPUs (Intel Xeon).", "Our DFT code, r²SCAN single point with band energies (28 atoms, 12 k-points, bands at 45 k-points): 22 s on 16 vCPUs (Intel Xeon).", "Our DFT code, r²SCAN single point with band energies, 2 runs (28 atoms, bands at 4 k-points): 35 s (24 k-points) and 40 s (12 k-points) on 4 vCPUs (Intel Xeon).", "Our DFT code, HSE06 single point (28 atoms, 12 k-points): 2.6 min on 32 vCPUs (Intel Xeon).", "Our DFT code, r²SCAN DFPT Γ-point phonons, permittivity and Born charges with their ground state (28 atoms, 24 k-points, 160-point k-mesh for the field's response in a reduced basis): 34 min on 16 vCPUs (Intel Xeon).", "pydefect, finite-size charge corrections, 6 runs: 2 s each on 4 vCPUs, summing to 12 s.", "Its runs, timed or not, include those on the perfect crystal, and any on an element, but not those behind its hull of competing phases."]}}